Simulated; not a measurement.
{"formula": "Mg3Zn2Ga", "space_group": "P4/mmm", "property": "electric field gradients and quadrupole couplings", "method": {"name": "r²SCAN", "program": "dft", "known_error": "In our tests on 74 crystals, 83 quadrupole couplings of various elements lay typically 10% from the measured ones, and within 25% four times in five, though small ones can be far off."}, "notes": ["The gradients are for atoms at rest. Vzz is the tensor's principal value of largest size. A coupling is the size of eQVzz/h, for the isotope's tabulated quadrupole moment Q (Stone, IAEA, INDC(NDS)-0833, 2021). A site's number counts its element's sites in the structure's order."], "caution": "Some of these results are doubtful; see the notes after them.", "values": {"sites": {"Mg1": {"Vzz_1e21_V_per_m2": 0.31, "asymmetry": 0.0, "isotope": "25Mg", "quadrupole_coupling_size_MHz": 1.47, "highest_NQR_line_MHz": 0.442}, "Mg2": {"Vzz_1e21_V_per_m2": 0.13, "asymmetry": 0.0, "isotope": "25Mg", "quadrupole_coupling_size_MHz": 0.615, "highest_NQR_line_MHz": 0.185}, "Zn": {"Vzz_1e21_V_per_m2": 0.59, "asymmetry": 0.0, "isotope": "67Zn", "quadrupole_coupling_size_MHz": 1.74, "highest_NQR_line_MHz": 0.521}, "Ga": {"Vzz_1e21_V_per_m2": -1.49, "asymmetry": 0.0, "Vzz_axis": "along c", "isotope": "69Ga", "quadrupole_coupling_size_MHz": 6.17, "highest_NQR_line_MHz": 3.09}}}, "structure": {"cell": {"a": 3.196, "c": 10.456}, "sites": [["Mg", "1a", 0, 0, 0], ["Mg", "2g", 0, 0, 0.326], ["Zn", "2h", 0.5, 0.5, 0.1615], ["Ga", "1d", 0.5, 0.5, 0.5]], "relaxed_in": "r²SCAN", "starting_structure": "a calculated one from the Alexandria database"}, "ground_state": {"method": "r²SCAN", "program": "dft", "energy_above_hull_meV_per_atom": 77, "magnetic_order": "none"}, "notes_on_the_results": {"notes": ["By Löwdin's projections, Ga's p orbital along the axis of Vzz holds 1.22 electrons, and the two across it 0.90 each on average. These counts move charge from anions to cations, so they compare only between sites with like neighbours, and to about 0.03 electron. In our tests such counts followed large changes of a gradient, but not always those of about 10%.", "At Mg1, Mg2 and Zn, a coarser mesh of k-points may change the gradient by up to a quarter, or by 0.04 × 10²¹ V/m² where it is small."]}, "run_times": {"this_property": ["r²SCAN single point with electric field gradients (6 atoms, 3,610 k-points): 7 s on 16 vCPUs (AMD EPYC).", "r²SCAN single point with electric field gradients (6 atoms, 1,734 k-points): 13 s on 4 vCPUs (AMD EPYC).", "r²SCAN single point (6 atoms, 864 k-points): 10 s on 4 vCPUs (AMD EPYC).", "Together these used 3.4 vCPU-minutes."]}}